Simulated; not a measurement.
{"formula": "Sr2MgIr2", "space_group": "Immm", "property": "magnetic ground state among collinear orders", "method": {"name": "r²SCAN", "program": "dft", "known_error": "On metals with no moment on V to Ni or in an f shell in our tests, it told rightly whether a magnet has a net moment or is an antiferromagnet in 4 of 7, gave moments to 7 of 18 that have no magnetic order, and made weak magnets' moments several times too large. Its competing phases and elements may have used any of our builds. Put on one zero, their energies agreed within 0.13 meV per atom in nine of ten, but about one magnetic run in fifty ended in another state."}, "notes": ["The moments are spins alone, and a site's is that within a sphere whose radius is about 0.4 of its atom's shortest bond.", "The values with spin–orbit coupling rest on a further run, with no atom moved and the spins started along c. All the others leave it out.", "The magnetic orders were compared without spin–orbit coupling, which is strong on Ir, and can change which is lowest."], "caution": "Some of these results are doubtful; see the notes after them.", "structure": {"cell": {"a": 4.482, "b": 5.587, "c": 9.57}, "sites": [["Sr", "4i", 0, 0, 0.3017], ["Mg", "2b", 0, 0.5, 0.5], ["Ir", "4g", 0, 0.2714, 0]], "relaxed_in": "r²SCAN", "starting_structure": "a calculated one from the Alexandria database"}, "values": {"magnetic_order": "ferromagnetic", "kind_of_order_is_decided_in_this_method": false, "net_moment_μB_per_formula_unit": 0.64, "magnetisation_T": 0.063, "site_moments_μB": {"Ir": 0.33}, "spin_polarisation_at_fermi_level_percent": -28, "with_spin_orbit": {"sizes_of_spin_moments_μB": {"Ir": 0.22}, "net_spin_moment_μB_per_formula_unit": 0.42}, "without_it_on_the_same_k_points": {"sizes_of_spin_moments_μB": {"Ir": 0.33}, "net_spin_moment_μB_per_formula_unit": 0.63}, "list_of_orders": [{"order": "parallel spins", "energy_meV_per_magnetic_atom": 0}, {"order": "spins opposed in all of the Ir–Ir pairs at 4.48 Å and half at 5.29 Å", "energy_meV_per_magnetic_atom": 3.2}, {"order": "spins opposed in none of the Ir–Ir pairs at 4.48 Å and all at 5.29 Å", "energy_meV_per_magnetic_atom": 6.6}, {"order": "no moments", "energy_meV_per_magnetic_atom": 18.6}]}, "ground_state": {"method": "r²SCAN", "program": "dft", "energy_above_hull_meV_per_atom": 46}, "notes_on_the_results": {"notes": ["By their coarse meshes of k-points, the list's energies can be several meV off.", "The polarisation is averaged over about 0.1 eV, and is negative since it favours the minority spin.", "The magnetic order is undecided, since the lowest states are too close to rank with confidence. One of them has opposed spins and no net moment, and the values are for another. DFT often gives a metal weak moments that the real one lacks, so this one's may not be real.", "This is the lowest state found from 11 collinear starts. The list's distances and energies, per Ir, are from rougher runs with fewer k-points, on the structure relaxed from parallel spins. With the full k-points, and relaxed only where that promised a gain, the best other state lies 0.6 meV per Ir higher."]}}